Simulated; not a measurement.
{"step": "Ga–O + H₂O → Ga–OH + H–O", "site": "one of the stack's own Ga–O bonds", "place": "1.6 Å into the amorphous InGa₃Zn₂O₈ from interface 2, amorphous InGa₃Zn₂O₈ over amorphous HfO₂", "stack": "amorphous HfO₂ on amorphous InGa₃Zn₂O₈", "series": ["the reactions of one bond (at Ga10–O233, one of the stack's own Ga–O bonds) in a stack of amorphous HfO₂ on amorphous InGa₃Zn₂O₈, by the reagent"], "model": "The clean cell has 260 atoms and is 11.0 × 11.0 Å in the plane. It repeats 14 Å of amorphous InGa₃Zn₂O₈ and 12 Å of amorphous HfO₂, with no vacuum. The periodic stack has 14 Å of amorphous InGa₃Zn₂O₈ and 12 Å of amorphous HfO₂, with two abrupt interfaces and no hydrogen. Both glasses were melted and quenched together, with walls to keep their cations from mixing, on the learned potential NEP89, and then annealed on the learned potential PET-MAD, while a restraint kept the layers from polarising along the normal. This one was chosen from 8 that r²SCAN relaxed, by their energies, gaps, built-in fields and odd coordinations. It was quenched as InGaZnO₄, and Ga then replaced half of the In, evenly in depth and on the sites with fewer neighbours. r²SCAN aged it by keeping whichever of 601 local disturbances lowered it, and relaxed its atoms and its period at a fixed area. The glass rearranged on that replacement, with atoms moving by up to 2.3 Å, so a site may have other neighbours than in the InGaZnO₄ stack. It is one model of many possible local structures.", "method": "Plane-wave PAW DFT in our DFT code, with waves that fade out about a cutoff of 510 eV and end at 561, the one k-point (¼, ¼, ¼) and 0.01 eV of Gaussian smearing. A model of springs sketched routes for this step, with its possible partners and the sides from which they meet. PET-MAD and another learned potential followed those, and proposed 2 routes. The meta-GGA r²SCAN took a single point at each one's top, and relaxed the ends of each, with all atoms free in a fixed lattice. It ran a climbing-image nudged elastic band of five inner images on 2 of them, and the one with about the lowest top is given, with a preference for the named bonds and for low ends. The screened hybrid HSE06 then relaxed that route's ends and band again. The values in the double range-separated hybrid HISS are single points on HSE06's structures. The values in r²SCAN+rVV10 and the GGA RPBE are single points on r²SCAN's structures. The periodic images of each stage's fitted dipole are removed by this study's own model of layered dielectrics. Every functional's start, top and end were solved with a search for lower electronic states. This is one step at one site of one model, and another mechanism can be lower. The energies have no vibrations, tunnelling or temperature.", "known_errors": "Against 10 measured activation energies of H₂'s reaction with dangling bonds and of the H's loss, with zero-point terms, HSE06 was 0.35 eV off on average (16% of their size). That missed our marks, but beat predicting no change between like cases. The others' mean misses were: HISS 0.36 eV (17%), r²SCAN 0.39 eV (18%). At the Si and Ge of a channel, its barriers counted from H₂ in the gas were on average 0.33 eV too low (21%), and its energies to free an H atom 0.48 eV too high (18%). Some of the measured barriers count from H₂ dissolved in the oxide, which could move that first error by 0.1 eV (6%) either way. Those are all in Si, SiGe, SiC or SiO₂, and no other material's, passivant's or step's energy was checked. In 162 cases drawn at random, a wider search from another seed found a top over 0.1 eV lower in r²SCAN for 11, by up to 1.05 eV (65% of its barrier). In 124 cases, VASP's r²SCAN barrier on the same structures differed by 0.01 eV on average (0.9%).", "conventions": "The reaction energy is the end's less the start's. Each is this route's own local minimum, with the reactants or the products side by side, and their lowest form can lie well under it. Atoms keep their numbers in the clean stack, but for added ones and the site's own H, which follow those, and z runs across the layers. Each near atom is given in one periodic image, so a bond may cross the cell's edge. An IAO charge is an atom's charge in our DFT code's intrinsic atomic orbitals.", "bonds_in_HSE06": {"broken": ["Ga10–O107", "Ga10–O233", "Ga36–O69", "O261–H263"], "formed": ["Ga10–O69", "Ga10–O261", "Ga36–O102", "O233–H263"]}, "barrier_eV": {"HSE06": 2.2, "HISS": 2.09, "r²SCAN": 2.27, "r²SCAN+rVV10": 2.29, "RPBE": 2.55}, "reverse_barrier_eV": {"HSE06": 2.0, "HISS": 1.84, "r²SCAN": 2.11, "r²SCAN+rVV10": 2.14, "RPBE": 2.47}, "reaction_energy_eV": {"HSE06": 0.2, "HISS": 0.25, "r²SCAN": 0.15, "r²SCAN+rVV10": 0.14, "RPBE": 0.08}, "eV over the neutral site alone and H₂O in the gas": {"start": {"HSE06": -0.13, "HISS": -0.24, "r²SCAN": -0.44, "r²SCAN+rVV10": -0.72, "RPBE": 0.55}, "top": {"HSE06": 2.07, "HISS": 1.85, "r²SCAN": 1.83, "r²SCAN+rVV10": 1.56, "RPBE": 3.11}, "end": {"HSE06": 0.07, "HISS": 0.01, "r²SCAN": -0.28, "r²SCAN+rVV10": -0.58, "RPBE": 0.64}}, "agreement_of_the_functionals": {"spread_of_the_barrier": "0.46 eV, or 21% of HSE06's barrier", "all_give_the_reaction_energy_one_sign": true}, "paths": {"HSE06": {"distance_along_it_angstrom": [0.0, 4.28, 6.75, 9.23, 12.75, 15.81, 19.73], "uncorrected_energy_eV": [0.0, 2.05, 2.21, 1.78, 1.57, 1.54, 0.2], "lengths_angstrom": {"Ga10–O69": [3.73, 3.68, 3.61, 3.76, 3.39, 1.9, 1.89], "Ga10–O107": [2.01, 1.99, 2.07, 2.07, 1.97, 3.33, 3.63], "Ga10–O233": [1.91, 1.9, 1.97, 2.05, 2.82, 3.3, 3.57], "Ga10–O261": [3.47, 2.85, 2.56, 2.23, 1.99, 2.01, 1.88], "Ga36–O69": [1.89, 1.85, 1.86, 1.85, 1.84, 2.86, 2.85], "Ga36–O102": [2.51, 2.78, 2.78, 2.91, 3.07, 1.9, 1.9], "O233–H263": [4.24, 3.15, 2.13, 3.06, 1.0, 1.0, 1.02], "O261–H263": [0.97, 0.96, 0.96, 0.98, 2.38, 2.75, 3.88]}}, "r²SCAN": {"distance_along_it_angstrom": [0.0, 3.9, 6.74, 9.12, 12.54, 15.61, 19.53], "uncorrected_energy_eV": [0.0, 1.8, 2.27, 1.82, 1.6, 1.58, 0.15], "lengths_angstrom": {"Ga10–O69": [3.72, 3.71, 3.62, 3.74, 3.4, 1.91, 1.89], "Ga10–O107": [2.01, 1.98, 2.07, 2.06, 1.99, 3.33, 3.61], "Ga10–O233": [1.91, 1.9, 1.99, 2.09, 2.83, 3.3, 3.57], "Ga10–O261": [3.46, 2.9, 2.56, 2.19, 1.99, 2.04, 1.9], "Ga36–O69": [1.89, 1.85, 1.86, 1.85, 1.84, 2.87, 2.86], "Ga36–O102": [2.54, 2.81, 2.78, 2.92, 3.07, 1.9, 1.91], "O233–H263": [4.24, 3.34, 2.1, 2.96, 1.01, 1.0, 1.04], "O261–H263": [0.98, 0.97, 0.97, 0.98, 2.37, 2.73, 3.84]}}}, "hydrogen's_vibrations_in_r²SCAN": {"moving_atoms_with_all_others_held": ["H263"], "harmonic_modes_per_cm": {"start": [714, 1073, 3367], "top": [765, 1073, 3478], "end": [1138, 1208, 2215]}, "note": "The top's unstable mode needs atoms that are held here, so it isn't among these, and the top's zero-point term keeps a mode too many.", "zero_point_energy_to_add_eV": {"barrier": {"H": 0.01, "D": 0.007}, "reverse_barrier": {"H": 0.047, "D": 0.033}, "reaction_energy": {"H": -0.037, "D": -0.026}}}, "rates": {"about": "Estimates as (kT/h) exp(−barrier/kT), with any zero-point term above, and with no entropy or tunnelling. They are for atoms that already lie as at that end, so the supply of a reactant isn't in them. A barrier under 0.15 eV has none, nor has a path with no top between its ends, or an end that is held or that lies over a dip. The isotope ratio is from the harmonic partition functions of the modes above. An error of 0.1 eV is a factor of 18 at 125 °C, and of 6 at 400 °C.", "forward at 125 °C": {"log10_per_second": {"HSE06": -15.1, "HISS": -13.7, "r²SCAN": -15.9, "r²SCAN+rVV10": -16.2, "RPBE": -19.5}, "spread_in_decades": 5.8, "rate_over_that_with_D_for_every_moving_H": 0.9}, "forward at 400 °C": {"log10_per_second": {"HSE06": -3.4, "HISS": -2.6, "r²SCAN": -3.9, "r²SCAN+rVV10": -4.1, "RPBE": -6.0}, "spread_in_decades": 3.4, "rate_over_that_with_D_for_every_moving_H": 1.0}, "reverse at 125 °C": {"log10_per_second": {"HSE06": -13.0, "HISS": -11.0, "r²SCAN": -14.4, "r²SCAN+rVV10": -14.8, "RPBE": -18.9}, "spread_in_decades": 7.9, "rate_over_that_with_D_for_every_moving_H": 0.6}, "reverse at 400 °C": {"log10_per_second": {"HSE06": -2.2, "HISS": -1.0, "r²SCAN": -3.0, "r²SCAN+rVV10": -3.2, "RPBE": -5.7}, "spread_in_decades": 4.7, "rate_over_that_with_D_for_every_moving_H": 0.8}}, "electrons_in_HSE06": {"gap of amorphous InGa₃Zn₂O₈, eV": 2.86, "start": {"iao_charges": {"O261": -0.68, "H262": 0.36, "H263": 0.39, "Ga10": 1.07, "O233": -0.77}}, "top": {"iao_charges": {"O261": -0.64, "H262": 0.39, "H263": 0.37, "Ga10": 1.08, "O233": -0.78}}, "end": {"iao_charges": {"O261": -0.76, "H262": 0.36, "H263": 0.38, "Ga10": 1.06, "O233": -0.74}}}, "ends_in_HSE06": {"start": [{"atom": "O261", "bonds_angstrom": {"H263": 0.975, "H262": 1.002, "Ga16": 2.02}, "bond_angles_degrees": [105.6, 124.4, 130.0]}, {"atom": "H262", "bonds_angstrom": {"O261": 1.002}}, {"atom": "H263", "bonds_angstrom": {"O261": 0.975}}, {"atom": "Ga10", "bonds_angstrom": {"O203": 1.854, "O222": 1.865, "O133": 1.911, "O233": 1.912, "O107": 2.007}}, {"atom": "O233", "bonds_angstrom": {"Ga31": 1.848, "Ga10": 1.912, "Hf152": 2.059}, "bond_angles_degrees": [104.7, 124.3, 126.8]}], "end": [{"atom": "O261", "bonds_angstrom": {"H262": 0.979, "Ga10": 1.884, "Ga16": 1.989}, "bond_angles_degrees": [107.0, 108.9, 121.9]}, {"atom": "H262", "bonds_angstrom": {"O261": 0.979}}, {"atom": "H263", "bonds_angstrom": {"O233": 1.023}}, {"atom": "Ga10", "bonds_angstrom": {"O222": 1.805, "O203": 1.865, "O261": 1.884, "O69": 1.889, "O133": 2.228}}, {"atom": "O233", "bonds_angstrom": {"H263": 1.023, "Ga31": 1.852, "Hf152": 2.077}, "bond_angles_degrees": [99.5, 125.9, 132.9]}]}, "near_atoms_in_HSE06_angstrom": {"start": {"H263": [0.55, -2.15, 1.59], "O261": [0.87, -1.98, 2.5], "H262": [0.3, -2.55, 3.09], "O203": [1.58, -0.75, 0.02], "Ga10": [0.39, -1.81, -0.93], "O233": [0.34, -0.48, -2.3], "O75": [0.9, 1.77, -1.16], "In32": [-1.35, 1.21, -1.27], "O231": [-2.13, -0.82, -0.74], "O118": [1.5, 0.77, 2.48], "O222": [-0.45, -2.82, 0.39], "Ga31": [1.67, 0.78, -2.57], "O107": [-0.86, -2.73, -2.2], "O253": [-1.52, -0.58, 3.39], "Zn56": [-0.12, 0.75, 3.57], "O133": [1.7, -3.07, -1.51], "Hf152": [-0.95, -1.23, -3.71], "O192": [-1.54, 0.83, -3.59], "In38": [3.34, -1.83, -0.68], "O62": [3.29, -0.13, -2.22], "O123": [3.41, -1.7, 1.72], "Ga16": [2.4, -0.74, 2.96], "Ga36": [0.0, -4.6, 0.7], "O69": [1.76, -4.41, 1.36], "O111": [0.2, -0.38, -5.12], "O260": [1.89, -1.1, 4.71], "O235": [-0.48, -3.4, 4.13], "O102": [-2.17, -4.84, -0.54], "Zn42": [0.74, -2.63, 5.36]}, "top, those over 0.1 Å from the start": {"H263": [0.0, 0.0, 0.0], "O261": [-0.39, -0.18, 0.87], "H262": [0.35, -0.27, 1.52], "O203": [1.84, -0.79, -0.07], "Ga10": [0.48, -1.9, -0.82], "O233": [0.23, -0.41, -2.07], "O75": [1.5, 1.74, -1.04], "In32": [-1.81, 1.26, -1.25], "O231": [-2.34, -0.73, -0.8], "O118": [1.39, 0.51, 2.43], "Ga31": [1.72, 0.68, -2.51], "Zn56": [-0.18, 0.73, 3.68], "Hf152": [-0.97, -1.25, -3.58], "O192": [-1.65, 0.78, -3.55], "In38": [3.43, -1.88, -0.88], "O62": [3.29, -0.32, -2.41], "O123": [3.3, -1.63, 1.88], "Ga16": [2.61, -0.59, 3.21], "Ga36": [0.14, -4.57, 0.83], "O69": [1.86, -4.31, 1.49], "O111": [0.22, -0.4, -4.98], "O235": [-0.58, -3.41, 4.21], "O102": [-2.25, -5.03, -0.5]}, "end, those over 0.1 Å from the start": {"H263": [0.85, -0.85, -1.39], "O261": [0.73, -1.61, 2.41], "H262": [0.29, -2.29, 2.96], "O203": [1.52, -0.78, -0.08], "Ga10": [1.04, -2.4, 0.72], "O233": [0.62, -0.65, -2.37], "O118": [1.54, 0.9, 2.49], "O222": [-0.62, -3.05, 0.45], "Ga31": [1.72, 0.81, -2.65], "O107": [-1.0, -2.82, -2.25], "O133": [1.72, -3.19, -1.25], "Hf152": [-0.93, -1.26, -3.6], "O192": [-1.49, 0.81, -3.48], "In38": [3.38, -1.87, -0.88], "O123": [3.35, -1.57, 1.66], "Ga36": [-0.62, -4.85, 0.47], "O69": [1.9, -3.93, 1.42], "O102": [-2.24, -4.91, -0.54]}}, "other_routes_in_r²SCAN": ["Its top lies 0.15 eV over the given one's, and in it O231–H263 also breaks and O261–H263 doesn't change as named."], "run_times": ["r²SCAN relaxation in our DFT code (260 atoms): 227 s on 16 vCPUs (AMD EPYC).", "r²SCAN single point with a search for lower states in our DFT code, 4 runs (260 to 263 atoms): 201 to 477 s each on 32 vCPUs (AMD EPYC, Intel Xeon).", "sketches of the reaction's routes from a model of springs: 4 s on 2 vCPUs (AMD EPYC).", "searches for saddles and their ends with a learned potential, and not DFT (263 atoms): 138 s on one shared H100.", "r²SCAN single point in our DFT code, 2 runs (263 atoms): 73 to 120 s each on 16 vCPUs (AMD EPYC, Intel Xeon).", "r²SCAN relaxation of a reaction's end in our DFT code, 4 runs (263 atoms): 134 to 623 s each on 16 vCPUs (AMD EPYC, Intel Xeon).", "search of the reaction's routes with the learned potential PET-MAD (263 atoms): 511 s on 16 vCPUs (Intel Xeon).", "r²SCAN elastic band in our DFT code, 2 runs (263 atoms): 1,481 to 2,453 s each on 32 vCPUs (Intel Xeon).", "HSE06 relaxation in our DFT code (260 atoms): 405 s on 32 vCPUs (AMD EPYC).", "HSE06 single point with a search for lower states in our DFT code (260 atoms): 1,134 s on 32 vCPUs (AMD EPYC).", "HSE06 relaxation of a reaction's end in our DFT code, 2 runs (263 atoms): 24 to 26 s each on one H200.", "HSE06 elastic band in our DFT code (263 atoms): 251 s on one H200.", "HSE06 single point with a search for lower states in our DFT code, 3 runs (263 atoms): 65 to 67 s each on one H200.", "HISS single point with a search for lower states in our DFT code, 3 runs (263 atoms): 76 to 78 s each on one H200.", "HISS single point with a search for lower states in our DFT code (260 atoms): 1,857 s on 32 vCPUs (Intel Xeon).", "RPBE single point with a search for lower states in our DFT code, 4 runs (260 to 263 atoms): 96 to 121 s each on 32 vCPUs (AMD EPYC, Intel Xeon).", "r²SCAN+rVV10 single point with a search for lower states in our DFT code, 4 runs (260 to 263 atoms): 109 to 167 s each on 32 vCPUs (AMD EPYC, Intel Xeon).", "r²SCAN displacements of hydrogen in our DFT code, 3 runs (263 atoms): 328 to 507 s each on 16 vCPUs (Intel Xeon)."]}